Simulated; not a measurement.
{"formula": "Ba3O(CO4)", "space_group": "I4/mcm", "property": "spin–orbit splittings at the band edges", "method": {"name": "r²SCAN with spin–orbit coupling", "program": "dft", "known_error": "In our tests on 11 semiconductors with no atom heavier than tellurium, r²SCAN's split-off energies were typically 5% under the measured ones (in Carrier and Wei, arXiv:cond-mat/0403409), while its gaps are usually too narrow, and its spin splittings have had only one test against measurement (Sakano et al., arXiv:1205.3005)."}, "notes": ["The bands, and so the gap, were made self-consistent with spin–orbit coupling, with no atom moved.", "The crystal has an inversion, which with time reversal keeps every level twofold, so no band's spins are split.", "The remaining notes are on the crystal's structure and ground state.", "The gap in r²SCAN is typically 20 to 30% too narrow, by our tests."], "values": {"r²SCAN_gap_without_the_coupling_eV": 4.26, "r²SCAN_gap_with_the_coupling_eV": 4.2, "valence_top_at": "Γ", "conduction_bottom_at": "Γ", "valence_spin_splitting_meV": 0, "valence_spin_splitting_coefficient_α_eV_Å": 0, "conduction_spin_splitting_meV": 0, "conduction_spin_splitting_coefficient_α_eV_Å": 0}, "structure": {"cell": {"a": 7.259, "c": 10.525}, "sites": [["Ba", "4a", 0, 0, 0.25], ["Ba", "8h", 0.1813, 0.6813, 0], ["C", "4b", 0, 0.5, 0.25], ["O", "4c", 0, 0, 0], ["O", "16l", 0.1122, 0.6122, 0.3282]], "relaxed_in": "r²SCAN", "starting_structure": "a calculated one from the Alexandria database"}, "ground_state": {"method": "r²SCAN", "program": "dft", "energy_above_hull_meV_per_atom": 57, "magnetic_order": "none"}, "notes_on_the_results": {"notes": ["Without the coupling, the valence edge at Γ has three levels within 25 meV. With it, the second pair of levels there lies 85 meV lower than the first, and the third 94 meV lower. The closest fit to one threefold level has a split-off energy of 51 meV. That doesn't count as a value, since the fit misses one of the levels by 37 meV.", "Without the coupling, the conduction edge isn't a threefold level that lies clear of the other bands, so it gets no split-off energy."]}, "run_times": {"this_property": ["r²SCAN+SOC single point with band energies (18 atoms, 75 k-points, with a search for the band edges over many further k-points): 34 s on 16 vCPUs (AMD EPYC)."]}}